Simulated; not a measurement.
{"formula": "C2H6AlCl3Te", "space_group": "Pbcm", "property": "Bader charges", "method": {"name": "r²SCAN+rVV10, with Bader's analysis of the density", "program": "our DFT code", "known_error": "In our tests on over 100 crystals, our DFT code's and VASP's mean charges of an element differed by 0.01 e in the median, and by about 0.3 e at most, in perchlorates, where our DFT code's match a calculation with all the electrons."}, "notes": ["A Bader charge is not an oxidation state: in a salt it's usually smaller, and in an alloy it also counts how the atoms share the space.", "Our own script averages the atoms' charges, and gives any maximum of the density on a bond between two like atoms of a non-metal or metalloid to those atoms.", "The values leave out spin–orbit coupling.", "The remaining notes are on the crystal's structure and ground state.", "In a crystal of molecules, the gap in r²SCAN+rVV10 was typically 35 to 45% narrower than by G₀W₀ in our tests."], "structure": {"cell": {"a": 6.17, "b": 13.019, "c": 10.334}, "sites": [["Al", "4d", 0.0354, 0.0607, 0.25], ["C", "8e", 0.361, 0.6418, 0.6018], ["H", "8e", 0.2795, 0.6411, 0.5087], ["H", "8e", 0.4551, 0.7118, 0.615], ["H", "8e", 0.4607, 0.5737, 0.6138], ["Te", "4d", 0.1198, 0.8578, 0.25], ["Cl", "4d", 0.3092, 0.5775, 0.25], ["Cl", "8e", 0.1723, 0.1201, 0.0758]], "relaxed_in": "r²SCAN+rVV10", "starting_structure": "a measured one from the Crystallography Open Database"}, "values": {"mean_charges_e": {"Al": 2.37, "C": -0.37, "H": 0.09, "Te": 0.34, "Cl": -0.83}, "mean_basin_volumes_Å3": {"Al": 5.2, "C": 12.1, "H": 6.2, "Te": 35.1, "Cl": 34.4}}, "ground_state": {"method": "r²SCAN+rVV10", "program": "our DFT code", "energy_above_hull_meV_per_atom": 75, "magnetic_order": "none"}, "run_times": {"this_property": ["Our DFT code, r²SCAN+rVV10 single point with Bader charges (52 atoms, 54 k-points): 24 s on 16 vCPUs (AMD EPYC)."]}}